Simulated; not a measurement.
{"formula": "K3Sr2UTe6", "space_group": "C2/m", "property": "orbital make-up of the electronic states", "method": {"name": "r²SCAN+rVV10, with Löwdin's projections of the states", "program": "our DFT code", "known_error": "In our tests on 61 crystals, our DFT code and VASP agreed within 0.05 eV on a centre and 1 point on a share nine times in ten, but another choice of orbitals often changes a share by 10 to 60% of itself, and typically moves a centre by 0.1 eV, or by 0.3 for an early metal's d and 0.7 for a metal's p."}, "notes": ["Our DFT code projects the states on free atoms' orbitals, made orthogonal by Löwdin's method, and our own script averages over energy, so counts and shares are approximate.", "A shell's centre is the mean energy of the middle 80% of its filled states, over all its element's atoms, and its marks are the means around their 10% and 90% points. Its count includes its share of the bonds, so a formally empty shell has one too.", "Energies are from the valence-band top, and states are counted down to −12 eV, or −17 for K 3p, U 6d, Te 5s and Te 5p. A shell may have gaps between its marks, so its centre is a mean and needn't be a level. Weight in a distant band can pull a mark far out, and the centre too.", "In reality the 5f states of U are much changed by spin–orbit coupling and by correlation, which are left out, so their figures are only a rough guide.", "The shares of the highest filled and the lowest empty state are means over any states that are degenerate with them. Those within 0.3 eV can differ, since a flatter band nearby can outweigh that state.", "The rest of the states lies in shells that aren't named, such as most elements' outer s, or in no orbital, as between the atoms. Most metals' empty p shells aren't projected on, so their neighbours' counts and shares take in part of that weight.", "The empty d shell of Sr is projected on for the shares, and not for the counts.", "The d shells of Sr and U are wide enough to take in part of the neighbours' states, so their weight in the filled states can be too high.", "These states are calculated without spin–orbit coupling, which would split Te 5p.", "The remaining notes are on the crystal's structure and ground state.", "A partly filled 5f shell has several states in r²SCAN, and a calculation can end in one that is up to 0.1 eV per atom above the lowest, with another gap and another ranking of the magnetic orders.", "The ground state's moments on uranium are the spins alone, without the orbital moments that spin–orbit coupling brings. The real moments on uranium, and their order, may be quite different, or they may vanish.", "With moments on an open 5f shell, the gap in r²SCAN+rVV10 was typically one to two thirds of HSE06's in our tests, both without spin–orbit coupling, which may narrow them.", "r²SCAN+rVV10 can choose the wrong magnetic order, or give one to a crystal that really has none."], "structure": {"cell": {"a": 8.08, "b": 13.975, "c": 8.478, "beta": 108.58}, "sites": [["K", "2a", 0, 0, 0], ["K", "4g", 0, 0.3253, 0], ["Sr", "4h", 0, 0.1656, 0.5], ["U", "2d", 0, 0.5, 0.5], ["Te", "4i", 0.2696, 0, 0.719], ["Te", "8j", 0.2254, 0.3467, 0.7171]], "relaxed_in": "r²SCAN+rVV10", "starting_structure": "a calculated one from the Alexandria database"}, "values": {"filled_shells": {"K 3p": {"electrons_per_atom": 6.0, "centre_eV": -13.26, "lower_mark_eV": -13.3, "upper_mark_eV": -13.2}, "U 6d": {"electrons_per_atom": 2.6, "centre_eV": null, "lower_mark_eV": null, "upper_mark_eV": -1.1}, "U 5f": {"electrons_per_atom": 2.9, "centre_eV": -0.44, "lower_mark_eV": -0.9, "upper_mark_eV": -0.2}, "Te 5s": {"electrons_per_atom": 1.8, "centre_eV": -9.47, "lower_mark_eV": -9.8, "upper_mark_eV": -9.3}, "Te 5p": {"electrons_per_atom": 4.9, "centre_eV": -1.02, "lower_mark_eV": -2.1, "upper_mark_eV": -0.2}}, "shares_within_0.3_eV_of_the_valence_band_top_percent": {"Te 5p": 70, "U 5f": 24, "Sr 4d": 4, "the rest": 2}, "shares_within_0.3_eV_of_the_conduction_band_bottom_percent": {"U 5f": 61, "Te 5p": 31, "Sr 4d": 3, "Te 5s": 1, "the rest": 3}, "shares_of_the_highest_filled_state_percent": {"Te 5p": 96, "Sr 4d": 1, "the rest": 2}, "shares_of_the_lowest_empty_state_percent": {"U 5f": 68, "Te 5p": 22, "Sr 4d": 5, "Te 5s": 1, "the rest": 3}}, "ground_state": {"method": "r²SCAN+rVV10", "program": "our DFT code", "energy_above_hull_meV_per_atom": 0, "magnetic_order": "antiferromagnetic"}, "notes_on_the_results": {"notes": ["Part of U 6d lies far down, among the s bands, which pull its lower mark down to −9.5 eV, and can pull its centre too, which comes out at −2.58 eV, so neither is given as a value.", "The highest energy at which K 3p holds most of the states is −13.20 eV, and the next band begins 3.05 eV above that."]}, "run_times": {"this_property": ["Our DFT code, r²SCAN+rVV10 single point with density of states, 2 runs (24 atoms, 36 k-points, 252-point k-mesh for the density of states, spin-polarised): 6.0 to 6.5 min each on 16 vCPUs (Intel Xeon).", "Of these, the runs added for the analysis of the shells (methods run: r²SCAN+rVV10) used 97 vCPU-minutes.", "Of these, the runs added for the analysis of the band edges (methods run: r²SCAN+rVV10) used 1.7 vCPU-hours.", "A calculation may also rest on runs that weren't added for it."]}}